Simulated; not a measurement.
{"formula": "Y2Pd4Ga3Al", "space_group": "P-4m2", "property": "plasma frequency and Fermi velocity", "method": {"name": "r²SCAN", "program": "The DFT code and BoltzTraP2 26.3.1", "known_error": "In our tests on 28 metals, its plasma frequencies missed the measured ones by 13% in the median and were mostly too high, most of all in the magnets Fe and FeSn, at 1.7 and 2.6 times the measured."}, "notes": ["BoltzTraP2 interpolated the bands from 288 irreducible k-points. The sums over the Fermi surface are at 300 K, without spin–orbit coupling. The plasma frequency is Drude's, unscreened. All electrons are taken to have one mean free path λ, which isn't calculated. Correlations that make electrons heavier are left out."], "values": {"plasma_frequency_eV": 4.53, "rms_fermi_velocity_1e5_m_per_s": 5.01, "resistivity_times_mean_free_path_1e-16_ohm_m2": 12.8, "lowest_plasma_frequency_eV": 3.12, "highest_plasma_frequency_eV": 5.09, "resistivity_times_mean_free_path_along_best_axis_1e-16_ohm_m2": 9.93, "resistivity_times_mean_free_path_along_worst_axis_1e-16_ohm_m2": 30.2}, "structure": {"cell": {"a": 4.085, "c": 10.925}, "sites": [["Y", "2g", 0, 0.5, 0.2541], ["Pd", "1a", 0, 0, 0], ["Pd", "1b", 0.5, 0.5, 0], ["Pd", "2g", 0, 0.5, 0.639], ["Ga", "1c", 0.5, 0.5, 0.5], ["Ga", "2g", 0, 0.5, 0.8654], ["Al", "1d", 0, 0, 0.5]], "relaxed_in": "r²SCAN", "starting_structure": "a calculated one from the Alexandria database"}, "ground_state": {"method": "r²SCAN", "program": "dft", "energy_above_hull_meV_per_atom": 39, "magnetic_order": "none"}, "notes_on_the_results": {"notes": ["The plasma frequency is 5.09 eV in the ab plane and 3.12 along c, with a root mean square of 4.53. On their own k-mesh, these sums have 0.57 states per eV and atom at the Fermi level.", "The resistivity times λ is 9.93 × 10⁻¹⁶ Ω m² in the ab plane and 30.2 along c, with a harmonic mean of 12.8."]}, "run_times": {"this_property": ["r²SCAN single point with band energies (10 atoms, 256 k-points, bands at 50 k-points): 29 s on 4 vCPUs (AMD EPYC).", "r²SCAN single point with band energies, 4 runs (10 atoms, 256 k-points): from 13 s (bands at 288 k-points) to 30 s (bands at 320 k-points) on 16 vCPUs (AMD EPYC), summing to 86 s.", "BoltzTraP2, band interpolation and Boltzmann transport, 3 runs (10 atoms): from 4 s (9 bands, 50 irreducible k-points) to 9 s (9 bands, 288 irreducible k-points) on 4 vCPUs (AMD EPYC), summing to 18 s.", "Together these used 26 vCPU-minutes."]}}